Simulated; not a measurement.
{"material": "amorphous Si₆₉Ge₃₁ oxide", "family": "silicate glasses and oxynitrides", "design": {"base": "Si", "second": "Ge", "second_percent": 31, "third": null, "third_percent": 0, "fourth": null, "fourth_percent": 0, "nitrogen": 0}, "nominal_atomic_percent": {"Ge": 10.33, "O": 66.67, "Si": 23.0}, "method": "One cell of this glass, which learned potentials quenched from the melt and DFT then relaxed. One cell's values scatter about the glass's. Springs kept the hot anions from pairing. So fast a quench leaves more disorder than a real glass has, and the composition may really crystallise or unmix. VASP then calculated the cells in r²SCAN+rVV10 at one k-point, without spin. A cell counts as relaxed if no force is over 0.15 eV/Å. A learned potential proposes how the ions follow a strain or a field, and directions in which it slides are pinned. That can leave one cell's modulus a fifth too high. The moduli are Voigt's averages, an upper bound. Neighbours are counted within 1.32 times the cation's usual distance to its three nearest anions, and their means are over the cations. The mean bond length averages each kind of bond's median. The formation energy is from the elements' crystals and molecules, whose runs had their own cutoff and k-meshes, with no correction. The electrons' responses are plain r²SCAN's. The spectrum is of independent electrons on a finer mesh, with the empty bands raised by HSE06's shift. Tauc's line is fitted where α is 30,000 to 100,000 per cm, and no gap is given where it ends well below the cells' lowest transitions. The index is at 633 nm, from ε∞ in a finite field, with that spectrum's dispersion.", "check_against_measurements": {"summary": "Against measurements on dense films and bulk glasses of oxides and oxynitrides, this method's mean error, and its root-mean-square error in a change, were: density 1% low and 5% (45 cases); Young's modulus 18% low and 21% (29 cases); index 1% high and 3% (34 cases); dielectric constant κ 3% low and 37% (76 cases); Tauc gap 13% low and 23% (31 cases, and 1 with no value). Over amorphous materials of all sorts, they were 1% high and 2% for 50 bond lengths, and 1% high and 13% for 53 coordination numbers. No formation energy or thermal conductivity was compared.", "properties": {"density": {"bar": "met", "least_change_taken_as_resolved": "12%"}, "Young's modulus": {"bar": "missed, with an error in a change of 21% (23% among films), against a bar of 11% and 64% for predicting no change", "least_change_taken_as_resolved": "26%"}, "refractive index": {"bar": "missed, with an error in a change of 4.1% among films, against a bar of 3.5% and 19% for predicting no change", "least_change_taken_as_resolved": "7%"}, "dielectric constant κ": {"bar": "missed, with an error in a change of 37% (45% among films), against a bar of 15% and 90% for predicting no change", "least_change_taken_as_resolved": "45%"}, "Tauc gap": {"bar": "missed, with an error in a change of 23%, against a bar of 9% and 39% for predicting no change", "least_change_taken_as_resolved": "26%"}, "mean bond length": {"bar": "missed, with an error in a change of 2.7% among films, against a bar of 2% and 22% for predicting no change", "least_change_taken_as_resolved": "4%"}, "mean coordination number": {"bar": "missed, with an error in a change of 13% (15% among films), against a bar of 10% and 69% for predicting no change", "least_change_taken_as_resolved": "17%"}}}, "atoms_in_the_cell": {"Ge": 11, "O": 68, "Si": 23}, "density_g_per_cm3": 2.685, "youngs_modulus_gpa": 63.449, "mean_coordination": 4.059, "mean_bond_length_angstrom": 1.661, "formation_energy_ev_per_atom": -2.582, "static_dielectric_constant": 4.341, "refractive_index": 1.511, "tauc_gap_ev": 5.951, "bulk_modulus_gpa": 36.698, "shear_modulus_gpa": 26.179, "electronic_dielectric_constant": 2.255, "hse06_gap_between_levels_at_gamma_ev": 5.982, "failures": [], "structure_from_the_learned_potential": {"cubic_cell_side_angstrom": 11.625, "positions_angstrom": {"Ge": [[4.081, 9.024, 6.033], [2.517, 3.538, 8.377], [10.931, 3.483, 3.405], [1.738, 7.72, 5.36], [8.777, 3.386, 5.583], [2.408, 11.067, 10.886], [6.106, 6.811, 6.675], [3.475, 5.37, 6.518], [8.819, 8.038, 3.9], [7.616, 2.711, 8.43], [9.257, 5.176, 1.155]], "O": [[0.222, 10.869, 2.611], [7.676, 8.978, 4.807], [1.349, 6.706, 4.013], [5.112, 9.558, 0.999], [2.302, 5.186, 7.825], [6.028, 4.979, 2.851], [0.851, 10.783, 0.022], [7.628, 6.71, 7.47], [10.006, 7.566, 5.075], [1.418, 11.366, 7.015], [9.401, 10.702, 9.709], [1.973, 1.087, 2.875], [0.676, 3.235, 10.782], [10.195, 6.606, 1.351], [0.865, 4.238, 3.261], [6.797, 1.68, 3.235], [3.215, 9.52, 10.864], [3.147, 3.349, 9.993], [7.89, 3.79, 9.77], [5.468, 8.376, 6.964], [10.433, 3.598, 5.094], [8.021, 8.47, 9.524], [0.508, 7.542, 6.569], [10.845, 1.293, 9.698], [7.505, 10.064, 11.612], [7.56, 5.381, 0.771], [9.839, 8.121, 7.696], [9.246, 6.13, 9.389], [11.09, 1.838, 2.854], [2.49, 9.253, 5.104], [2.489, 2.909, 0.996], [10.46, 3.805, 8.968], [7.685, 4.41, 4.741], [0.163, 0.493, 4.939], [5.011, 9.488, 4.576], [3.083, 5.452, 2.488], [5.61, 2.071, 5.603], [3.184, 0.507, 0.41], [9.737, 8.778, 11.48], [11.064, 9.808, 5.954], [9.592, 4.121, 2.492], [3.709, 3.214, 7.104], [2.307, 5.257, 11.603], [5.106, 5.442, 7.163], [6.123, 6.545, 4.948], [8.103, 6.572, 3.267], [3.512, 9.856, 7.495], [9.881, 4.452, 11.344], [8.277, 1.737, 5.355], [1.054, 2.608, 8.253], [4.391, 1.745, 2.351], [3.267, 7.136, 6.11], [8.381, 3.73, 7.228], [3.569, 7.428, 0.813], [4.884, 5.2, 0.542], [2.527, 9.66, 1.764], [6.216, 0.424, 0.959], [6.859, 10.198, 2.691], [3.968, 0.717, 7.223], [2.521, 0.072, 9.294], [6.322, 3.044, 1.042], [2.874, 4.72, 4.998], [8.378, 1.172, 8.639], [5.937, 2.305, 8.21], [6.689, 11.374, 5.064], [0.198, 8.579, 1.384], [9.454, 8.859, 2.512], [10.469, 0.194, 7.383]], "Si": [[0.469, 0.661, 3.353], [4.86, 2.037, 7.031], [8.662, 7.364, 8.524], [2.845, 11.289, 7.747], [10.265, 8.202, 1.258], [3.629, 9.019, 0.734], [5.933, 1.719, 1.878], [2.958, 1.516, 1.661], [3.456, 5.846, 0.969], [11.555, 2.718, 9.44], [11.595, 11.294, 6.328], [2.15, 3.683, 11.259], [10.703, 8.282, 6.352], [2.043, 5.26, 3.699], [6.206, 4.642, 1.276], [0.956, 9.99, 1.465], [6.817, 1.319, 4.798], [8.643, 9.548, 10.576], [9.326, 4.584, 9.838], [9.78, 0.396, 8.848], [6.516, 9.985, 4.267], [6.438, 10.455, 1.143], [6.99, 5.613, 3.97]]}}, "structure_relaxed_by_dft": {"cubic_cell_side_angstrom": 11.613, "positions_angstrom": {"Ge": [[4.076, 9.008, 6.041], [2.511, 3.541, 8.364], [10.914, 3.487, 3.401], [1.737, 7.726, 5.339], [8.766, 3.393, 5.585], [2.403, 11.071, 10.882], [6.11, 6.808, 6.664], [3.477, 5.368, 6.507], [8.813, 8.018, 3.891], [7.598, 2.717, 8.427], [9.237, 5.171, 1.158]], "O": [[0.217, 10.856, 2.62], [7.681, 8.962, 4.812], [1.354, 6.719, 3.981], [5.109, 9.546, 0.995], [2.299, 5.193, 7.818], [6.016, 4.973, 2.837], [0.845, 10.786, 0.036], [7.635, 6.692, 7.456], [10.003, 7.541, 5.062], [1.407, 11.352, 7.015], [9.379, 10.686, 9.695], [1.964, 1.094, 2.879], [0.682, 3.214, 10.769], [10.193, 6.592, 1.347], [0.856, 4.245, 3.243], [6.813, 1.69, 3.232], [3.205, 9.52, 10.854], [3.15, 3.343, 9.979], [7.877, 3.79, 9.773], [5.472, 8.371, 6.974], [10.422, 3.619, 5.094], [8.014, 8.448, 9.517], [0.515, 7.517, 6.556], [10.833, 1.277, 9.689], [7.501, 10.041, 11.603], [7.543, 5.386, 0.758], [9.841, 8.1, 7.69], [9.244, 6.118, 9.392], [11.067, 1.839, 2.854], [2.483, 9.265, 5.099], [2.5, 2.92, 1.003], [10.447, 3.788, 8.964], [7.646, 4.398, 4.75], [0.155, 0.498, 4.94], [5.01, 9.464, 4.579], [3.085, 5.438, 2.474], [5.61, 2.069, 5.592], [3.182, 0.522, 0.418], [9.741, 8.771, 11.464], [11.055, 9.786, 5.941], [9.559, 4.113, 2.5], [3.702, 3.222, 7.083], [2.291, 5.258, 11.579], [5.115, 5.427, 7.14], [6.113, 6.554, 4.931], [8.101, 6.549, 3.256], [3.505, 9.849, 7.499], [9.873, 4.432, 11.345], [8.281, 1.735, 5.362], [1.053, 2.596, 8.234], [4.396, 1.74, 2.369], [3.266, 7.14, 6.097], [8.375, 3.738, 7.231], [3.561, 7.426, 0.816], [4.87, 5.194, 0.52], [2.529, 9.667, 1.768], [6.213, 0.416, 0.975], [6.859, 10.159, 2.69], [3.953, 0.727, 7.218], [2.508, 0.088, 9.29], [6.309, 3.041, 1.034], [2.86, 4.725, 4.986], [8.364, 1.177, 8.626], [5.92, 2.311, 8.2], [6.686, 11.359, 5.052], [0.212, 8.564, 1.386], [9.448, 8.846, 2.505], [10.448, 0.183, 7.374]], "Si": [[0.462, 0.664, 3.356], [4.85, 2.04, 7.014], [8.662, 7.347, 8.516], [2.836, 11.284, 7.744], [10.266, 8.189, 1.253], [3.624, 9.015, 0.734], [5.936, 1.72, 1.883], [2.961, 1.526, 1.676], [3.444, 5.843, 0.955], [11.545, 2.7, 9.428], [11.577, 11.276, 6.321], [2.152, 3.677, 11.246], [10.699, 8.259, 6.342], [2.038, 5.264, 3.68], [6.19, 4.64, 1.26], [0.954, 9.984, 1.473], [6.822, 1.317, 4.794], [8.636, 9.529, 10.564], [9.32, 4.572, 9.837], [9.76, 0.392, 8.836], [6.514, 9.962, 4.267], [6.438, 10.436, 1.146], [6.972, 5.604, 3.961]]}}, "run_times": ["melt and quench on the learned potential PET-MAD-S 1.6, 2 runs (99 atoms): 3,506 to 3,688 s each on 4 vCPUs (Intel Xeon).", "r²SCAN+rVV10 relaxation in VASP, 6 runs (99 to 102 atoms): 552 to 1,271 s each on 16 vCPUs (AMD EPYC, Intel Xeon).", "r²SCAN response to a field in VASP, 4 runs (99 to 102 atoms): 1,110 to 2,840 s each on 16 vCPUs (AMD EPYC, Intel Xeon).", "r²SCAN response to a field in VASP (again, by damped steps, as the Born charges had missed their sum rule), 3 runs (99 atoms): 1,234 to 3,696 s each on 16 vCPUs (AMD EPYC).", "r²SCAN+rVV10 force constants in VASP, 4 runs (99 to 102 atoms): 1,093 to 1,314 s each on 16 vCPUs (AMD EPYC, Intel Xeon).", "r²SCAN+rVV10 elastic constants in VASP, 5 runs (99 to 102 atoms): 1,538 to 2,593 s each on 16 vCPUs (AMD EPYC, Intel Xeon).", "HSE06 levels in VASP, 4 runs (99 to 102 atoms): 191 to 420 s each on 16 vCPUs (AMD EPYC, Intel Xeon).", "r²SCAN optical spectrum in VASP, 4 runs (99 to 102 atoms): 524 to 1,480 s each on 16 vCPUs (AMD EPYC, Intel Xeon).", "melt and quench on the learned potential PET-MAD-S 1.6 (with VASP's single points, to correct its pressure), 4 runs (99 to 102 atoms): 5,595 to 6,265 s each on 4 vCPUs (AMD EPYC).", "r²SCAN+rVV10 elastic constants in VASP, with no result: 1,798 s on 16 vCPUs (AMD EPYC)."]}